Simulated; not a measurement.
{"guest": "W", "face": "Ti(0001)", "about": "W in place of Ti, from the face inwards. That bears on whether it gathers at the face of a growing film of Ti, or is buried in it.", "method": "Plane-wave PAW DFT in VASP 6.6.1, with its usual datasets at 450 eV. rev-vdW-DF2 made the structures, from the proposals of the learned potential PET-MAD. RPBE, BEEF-vdW and r²SCAN+rVV10 are single points on those, with all lengths scaled to each one's own lattice. The face is an ideal one, in a small cell with no other defect, and energies are electronic unless they say otherwise. The slab is Ti42, 11.5 Å thick with its lowest 14 atoms held, in a cell of 0.51 nm² by 25 Å. Its k-mesh is 3×3 for structures and 5×5 for energies, which are extrapolated from a Gaussian smearing of 0.2 eV, and have a dipole correction. The slab's runs have no spin, and each state was tested for a magnet from one start in rev-vdW-DF2. Against rev-vdW-DF2's, lengths are +1.8% in RPBE, +0.7% in BEEF-vdW, +0.6% in r²SCAN+rVV10. The guest is counted from solid W, and the atom that it replaces from solid Ti.", "search": "One Ti atom was replaced in each of 3 of its planes. At each site, PET-MAD relaxed 32 starts up to 1.5 Å off the site, and DFT the lowest one or two that stayed within 2.4 Å of it and left the other atoms on theirs. Any structure in which whole planes of the film had slid was set aside, even if lower, since these values are for the unfaulted film. The guest may be lower between the atoms, on top of the face, or where a neighbour has filled the site, none of which is sought here, and nor is any barrier.", "known_errors": ["Our check against measurements, mostly quoted ones, had only lone atoms in pure metals, with no halogen and only two on a lattice site. It added the interstitials' zero-point energies. For the deepest H's energy against the enthalpy of solution in the bulk, in 14 cases (H), rev-vdW-DF2 was off by a mean 0.11 eV (24% of their mean size), and by 21% in the changes between them, which met our mark. The first figure is 42% in RPBE, 52% in BEEF-vdW and 23% in r²SCAN+rVV10. For the face's state against the deepest, beside the enthalpy of segregation, in 15 cases (C, S, Si and H), rev-vdW-DF2 was off by a mean 0.29 eV (23% of their mean size), and by 56% in the changes between them, which missed our mark. The first figure is 25% in RPBE, 25% in BEEF-vdW and 30% in r²SCAN+rVV10. Those on a lattice site were off by 0.70 eV (50%) and 0.75 eV (79%), against measurements that we had marked beforehand as weak.", "In random samples, the differences between a case's states and tops moved by a mean 0.01 eV (1% of their mean size) and at most 0.10 eV, in 174 cases, with two more k-points each way in rev-vdW-DF2. Lone atoms' formation energies then moved by a mean 0.01 eV (1% of their mean size) and at most 0.14 eV, in 171 cases. The Bader charges' grid wasn't tested.", "Our DFT code, a second code with its own datasets, differed on the energies between states and tops by a mean 0.02 eV (1% of their mean size) and at most 0.14 eV, in 122 cases, and in r²SCAN+rVV10 by a mean 0.02 eV (1% of their mean size) and at most 0.15 eV, in 122 cases. It didn't repeat the formation energies.", "On lattice sites, a larger slab moved those differences in rev-vdW-DF2 by a mean 0.11 eV (13% of their mean size) and at most 0.53 eV, in 18 cases, and the formation energies by a mean 0.09 eV (5% of their mean size) and at most 0.59 eV, in 20 cases.", "Between the atoms, a larger slab moved those differences in rev-vdW-DF2 by a mean 0.08 eV (4% of their mean size) and at most 0.37 eV, in 9 cases, and the formation energies by a mean 0.05 eV (4% of their mean size) and at most 0.20 eV, in 9 cases.", "With three times the starts, on the same potential, 1 of 119 states and 1 of 15 tops were new or over 0.05 eV lower."], "sites": [{"site_under_the_outermost_atoms_Å": 0.0, "the_guest_lies": "in the site", "formation_energy_eV": {"rev-vdW-DF2": 0.64, "RPBE": 0.61, "BEEF-vdW": 0.65, "r²SCAN+rVV10": 0.6, "range": "0.05 eV, 8% of their mean size", "signs": "agree"}, "energy_over_that_at_4.5_Å_eV": {"rev-vdW-DF2": 0.0, "RPBE": -0.08, "BEEF-vdW": -0.04, "r²SCAN+rVV10": -0.17, "range": "0.17 eV, of values near zero", "signs": "too near zero to tell"}, "in_rev-vdW-DF2": {"move_off_the_site_Å": 0.44, "height_over_the_clean_face's_outermost_atoms_Å": -0.44, "nearest_neighbours_Å": {"Ti": [2.56, 2.56, 2.56, 2.9, 2.91, 2.91, 2.94, 2.94, 2.95]}, "bader_charge_e": -1.88, "largest_move_of_a_film_atom_Å": 0.16, "it_and_its_neighbours_Å": "W 0.00 0.00 -0.44; Ti 1.77 -0.37 -2.26; Ti -0.58 1.71 -2.26; Ti -1.20 -1.36 -2.25; Ti 2.72 0.88 0.03; Ti -2.13 1.92 0.03; Ti -0.60 -2.81 0.03; Ti 0.54 2.84 0.07; Ti 2.19 -1.90 0.07; Ti -2.74 -0.96 0.07"}}, {"site_under_the_outermost_atoms_Å": 2.2, "the_guest_lies": "in the site", "formation_energy_eV": {"rev-vdW-DF2": 0.57, "RPBE": 0.62, "BEEF-vdW": 0.63, "r²SCAN+rVV10": 0.67, "range": "0.10 eV, 16% of their mean size", "signs": "agree"}, "energy_over_that_at_4.5_Å_eV": {"rev-vdW-DF2": -0.07, "RPBE": -0.06, "BEEF-vdW": -0.06, "r²SCAN+rVV10": -0.1, "range": "0.04 eV, of values near zero", "signs": "agree"}, "in_rev-vdW-DF2": {"move_off_the_site_Å": 0.25, "height_over_the_clean_face's_outermost_atoms_Å": -2.34, "nearest_neighbours_Å": {"Ti": [2.63, 2.67, 2.72, 2.74, 2.78, 2.8, 2.84, 2.86, 2.88, 3.02, 3.04]}, "bader_charge_e": -2.12, "largest_move_of_a_film_atom_Å": 0.3, "it_and_its_neighbours_Å": "W 0.00 0.00 -2.34; Ti -1.45 -0.07 -0.14; Ti 1.21 0.87 -0.13; Ti -1.60 0.13 -4.53; Ti 1.20 1.06 -4.55; Ti -2.15 1.76 -2.19; Ti 0.71 2.71 -2.19; Ti 2.14 -1.86 -2.12; Ti -0.44 -2.82 -2.06; Ti 0.62 -1.75 -4.53; Ti -2.77 -1.20 -2.20; Ti 2.92 0.85 -2.20"}}, {"site_under_the_outermost_atoms_Å": 4.5, "the_guest_lies": "in the site", "formation_energy_eV": {"rev-vdW-DF2": 0.64, "RPBE": 0.69, "BEEF-vdW": 0.69, "r²SCAN+rVV10": 0.77, "range": "0.13 eV, 19% of their mean size", "signs": "agree"}, "in_rev-vdW-DF2": {"move_off_the_site_Å": 0.04, "height_over_the_clean_face's_outermost_atoms_Å": -4.49, "nearest_neighbours_Å": {"Ti": [2.85, 2.85, 2.86, 2.86, 2.87, 2.87, 2.87, 2.88, 2.88, 2.88, 2.88, 2.89]}, "bader_charge_e": -2.3, "largest_move_of_a_film_atom_Å": 0.06, "it_and_its_neighbours_Å": "W 0.00 0.00 -4.49; Ti 1.61 -0.30 -2.15; Ti -0.55 1.55 -2.16; Ti -1.08 -1.25 -2.15; Ti 1.62 -0.31 -6.83; Ti -1.09 -1.25 -6.83; Ti -0.55 1.56 -6.83; Ti 2.18 -1.88 -4.53; Ti 0.53 2.83 -4.53; Ti -2.72 -0.95 -4.53; Ti 2.72 0.95 -4.53; Ti -0.54 -2.83 -4.53; Ti -2.19 1.88 -4.53"}}], "doubts": ["Some of these results are doubtful; see the notes after them."], "notes_on_the_results": {"doubts": ["The clean slab is 0.02 eV lower with spin in rev-vdW-DF2, with a moment of 5.1 μB. Every method's energy includes that gain, and the structure wasn't relaxed with it.", "The state at 4.5 Å is 0.02 eV lower with spin in rev-vdW-DF2, with a moment of 5.4 μB. Every method's energy includes that gain, and the structure wasn't relaxed with it."]}, "run_times": ["rev-vdW-DF2 single points on a crystal at several volumes in VASP, 2 runs (1 to 2 atoms): 403 to 539 s each on 16 vCPUs (AMD EPYC).", "RPBE single points on a crystal at several volumes in VASP, 2 runs (1 to 2 atoms): 21 to 63 s each on 16 vCPUs (AMD EPYC).", "BEEF-vdW single points on a crystal at several volumes in VASP, 2 runs (1 to 2 atoms): 228 to 542 s each on 16 vCPUs (AMD EPYC, Intel Xeon).", "r²SCAN+rVV10 single points on a crystal at several volumes in VASP, 2 runs (1 to 2 atoms): 94 to 160 s each on 16 vCPUs (AMD EPYC).", "a search with the learned potential PET-MAD, 4 runs (42 atoms): 25 to 49 s each on 16 vCPUs (AMD EPYC, Intel Xeon).", "rev-vdW-DF2 relaxation of a slab in VASP, with the learned potential PET-MAD choosing the steps, 6 runs (42 atoms): 1,529 to 2,671 s each on 16 vCPUs (AMD EPYC, Intel Xeon).", "rev-vdW-DF2 single point on a slab in VASP, with Bader's charges by critic2, 4 runs (42 atoms): 1,531 to 3,262 s each on 16 vCPUs (AMD EPYC, Intel Xeon).", "RPBE, BEEF-vdW and r²SCAN+rVV10 single points on a slab in VASP, 4 runs (42 atoms): 5,988 to 8,718 s each on 16 vCPUs (AMD EPYC, Intel Xeon).", "rev-vdW-DF2 test for spin in VASP, 4 runs (42 atoms): 6,491 to 10,992 s each on 16 vCPUs (AMD EPYC, Intel Xeon).", "rev-vdW-DF2 single point on a slab in VASP, with Bader's charges by critic2 (42 atoms): 1,033 s on 32 vCPUs (Intel Xeon)."]}